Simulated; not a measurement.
{"title": "Te in place of P, by its depth in InP(001)-2×4 with mixed dimers", "sort": "surface segregation", "process": "epitaxy on InP from the vapour, or its doping, pretreatment or contamination", "equation": "Te (deep) + P (shallow) → Te (shallow) + P (deep)", "surface": "InP(001)-2×4 with mixed dimers: one In–P dimer on a whole layer of paired In atoms. It is clean.", "series": [{"series": "surface segregation, as the dopant changes (its sublattice: anion sites; crystal: InP; face: (001)-2×4 with mixed dimers; cover: none)", "what_changes": "the dopant", "here": "Te"}, {"series": "surface segregation, as the face changes (dopant: Te; its sublattice: anion sites; crystal: InP; cover: none)", "what_changes": "the face", "here": "(001)-2×4 with mixed dimers"}], "method": {"slab": "The slab has 11 atomic layers, and was built at the bulk's r²SCAN+rVV10 lattice constants. Its lowest two layers are held, as is the underside's ending of H on three dangling bonds in four. The top's reconstruction and cover were chosen, and weren't tested against others. The dopant was relaxed from the lattice's sites, and from those with four neighbours in the lattice also with one bond stretched. No other form, such as an interstitial, was searched for. For this record DFT relaxed all but the 56 held atoms of the slab's 188 (In₈₂P₈₁H₂₄Te), in a periodic cell of 16.65 by 16.65 Å at 90° (2.77 nm²) that is 27.5 Å high.", "dft": "Plane-wave PAW DFT in our DFT code, with a cutoff of 510 eV (around which the plane waves fade out), the single k-point (0.25, 0.25), Gaussian smearing of 0.02 eV and a dipole correction. Structures were converged on r²SCAN+rVV10's own forces, to 0.03 eV/Å unless a doubt says otherwise, by our optimiser, in which a learned potential only chooses the next point. Each energy is then a single point with a search for lower electronic states, magnetic ones included. The values in HSE06-D3(BJ), rev-vdW-DF2 and RPBE are such single points on r²SCAN+rVV10's structures, and not those methods' own minima or saddles. RPBE has no dispersion term, so can put a state that dispersion binds, as it does a large adsorbed molecule, far too high.", "search": "Each slab was relaxed by DFT from the built lattice, with no search for rebuilt forms, so a lower form may exist.", "warnings": "The optimiser's points go through the program's interface for dynamics, which can warn of a trajectory's energy whenever the search jumps to an unrelated structure. A real change of electronic state at a given structure shows against its single point, and is then listed as a doubt."}, "known_errors": ["This sort of step missed our check against measurements. Against 6 measured segregation enthalpies on Si(001) and Ge(001), r²SCAN+rVV10 was off by 0.29 eV on average (53% of their mean size), and too low in 4. On the same structures the error was 0.30 eV (53%) in HSE06-D3(BJ), 0.26 eV (47%) in rev-vdW-DF2, 0.28 eV (51%) in RPBE. Of 9 differences over 0.3 eV between those cases, r²SCAN+rVV10 had the right sign in 8, and was off by 0.39 eV (72%) on average. The references are all one laboratory's, from growth that may not have reached equilibrium, and no compound was checked.", "On our structures, mostly of non-metals, VASP's single points repeated 133 of r²SCAN+rVV10's barriers to 0.008 eV on average (1% of their mean size), and 159 reaction energies to 0.012 eV (1%). A finer k-mesh moved such values by under 0.01 eV on average (under 1%), and by 0.17 eV at most.", "Segregation energies can depend more on the k-mesh than that average, where the dopant gives a carrier. A dopant can also give its carrier to the surface's own states, and its energy then needn't have levelled off by the deep reference's layer.", "Energies are electronic ones, extrapolated to no smearing, with no zero-point, thermal or entropy terms and no spin–orbit coupling. They hold for this slab and coverage, and the slab's size wasn't varied for this case."], "doubts": ["Some of these results are doubtful; see the notes after them."], "values": [{"quantity": "segregation energy to the top atomic layer", "definition": "The neutral slab's energy with the Te atom there, less that with it in the seventh atomic layer, so it's negative where the shallower site is favoured. There is one Te atom to 277 Å² of the face, so neither state is the dilute bulk's. Where a layer has several such sites, the lowest counts.", "eV": {"r²SCAN+rVV10": -1.21, "HSE06-D3(BJ)": -1.2, "rev-vdW-DF2": -1.01, "RPBE": -0.99}, "agreement": "The slab's 3 methods with dispersion agree on the sign, and span 0.20 eV, or 17% of r²SCAN+rVV10's value. RPBE, without dispersion, has the same sign as r²SCAN+rVV10."}, {"quantity": "segregation energy to the third atomic layer", "definition": "As for the value before, at this site.", "eV": {"r²SCAN+rVV10": -0.62, "HSE06-D3(BJ)": -0.63, "rev-vdW-DF2": -0.56, "RPBE": -0.56}, "agreement": "The slab's 3 methods with dispersion agree on the sign, and span 0.07 eV, or 11% of r²SCAN+rVV10's value. RPBE, without dispersion, has the same sign as r²SCAN+rVV10."}, {"quantity": "segregation energy to the fifth atomic layer", "definition": "As for the value before, at this site.", "eV": {"r²SCAN+rVV10": -0.2, "HSE06-D3(BJ)": -0.2, "rev-vdW-DF2": -0.16, "RPBE": -0.16}, "agreement": "The slab's 3 methods with dispersion agree on the sign, and span 0.04 eV, or 20% of r²SCAN+rVV10's value. RPBE, without dispersion, has the same sign as r²SCAN+rVV10."}], "states": {"about": "All of these are r²SCAN+rVV10's, unless a key names another method. An atom's number is its place in the cell, and a bonded neighbour is any atom within about 1.3 times the sum of the covalent radii, which at a saddle can be a mere contact. Atoms' moments are Hirshfeld's. A slab's gap and edges are those of the whole thin slab at its k-points, surface states and underside included, so they aren't the material's own. Those points omit Γ, so they can overstate even the slab's gap, and serve only to compare states. The dipole is the whole cell's, and is positive where its positive end is on top.", "each": [{"state": "Te in the top atomic layer", "formula": "In₈₂P₈₁H₂₄Te", "forms_relaxed_by_dft": 1, "bonded_neighbours_Å": {"Te3": "In15 2.85, In2 2.89, In14 2.97"}, "bader_charges_e": {"Te3": -0.62}, "moments_muB": {"cell": 1.0, "In13": 0.43, "In14": 0.17}, "gap_eV": {"r²SCAN+rVV10": 0.67, "HSE06-D3(BJ)": 0.87}, "band_edges_from_the_vacuum_eV": {"r²SCAN+rVV10": {"highest_filled": -4.02, "lowest_empty": -3.36}, "HSE06-D3(BJ)": {"highest_filled": -4.02, "lowest_empty": -3.15}}, "dipole_e_Å": 0.33, "positions_Å": "In2 8.34 7.14 21.36; Te3 8.39 10.00 21.83; In14 6.01 10.35 20.09; In15 10.54 10.35 19.98"}, {"state": "Te in the third atomic layer", "formula": "In₈₂P₈₁H₂₄Te", "forms_relaxed_by_dft": 8, "bonded_neighbours_Å": {"Te29": "In46 2.87, In45 2.87, In13 2.99, In9 3.04"}, "bader_charges_e": {"Te29": -0.71}, "moments_muB": {"cell": 1.0, "In9": 0.45, "In10": 0.15}, "gap_eV": {"r²SCAN+rVV10": 0.69, "HSE06-D3(BJ)": 0.89}, "band_edges_from_the_vacuum_eV": {"r²SCAN+rVV10": {"highest_filled": -4.15, "lowest_empty": -3.46}, "HSE06-D3(BJ)": {"highest_filled": -4.15, "lowest_empty": -3.26}}, "dipole_e_Å": 0.14, "positions_Å": "In9 3.05 5.96 20.68; In13 3.60 10.64 20.21; Te29 2.15 8.32 19.01; In45 -0.12 8.33 17.25; In46 4.31 8.33 17.12"}, {"state": "Te in the fifth atomic layer", "formula": "In₈₂P₈₁H₂₄Te", "forms_relaxed_by_dft": 6, "bonded_neighbours_Å": {"Te57": "In73 2.86, In76 2.86, In45 2.91, In41 2.91"}, "bader_charges_e": {"Te57": -0.68}, "moments_muB": {"cell": 1.0, "In12": 0.47, "In11": 0.12}, "gap_eV": {"r²SCAN+rVV10": 0.64, "HSE06-D3(BJ)": 0.83}, "band_edges_from_the_vacuum_eV": {"r²SCAN+rVV10": {"highest_filled": -4.06, "lowest_empty": -3.41}, "HSE06-D3(BJ)": {"highest_filled": -4.04, "lowest_empty": -3.21}}, "dipole_e_Å": -0.05, "positions_Å": "In41 0.04 3.86 17.69; In45 0.03 8.62 17.66; Te57 0.07 6.23 15.99; In73 2.29 6.24 14.20; In76 -2.16 6.21 14.19"}, {"state": "Te in the seventh atomic layer", "formula": "In₈₂P₈₁H₂₄Te", "forms_relaxed_by_dft": 4, "bonded_neighbours_Å": {"Te93": "In109 2.85, In110 2.85, In77 2.87, In73 2.87"}, "bader_charges_e": {"Te93": -0.68}, "moments_muB": {"cell": 1.0, "In13": 0.38, "In14": 0.2}, "gap_eV": {"r²SCAN+rVV10": 0.53, "HSE06-D3(BJ)": 0.71}, "band_edges_from_the_vacuum_eV": {"r²SCAN+rVV10": {"highest_filled": -3.95, "lowest_empty": -3.42}, "HSE06-D3(BJ)": {"highest_filled": -3.92, "lowest_empty": -3.21}}, "dipole_e_Å": -0.28, "positions_Å": "In73 2.10 5.98 14.56; In77 2.09 10.66 14.54; Te93 2.11 8.32 12.88; In109 -0.18 8.32 11.19; In110 4.47 8.33 11.27"}]}, "notes_on_the_results": {"doubts": ["In the deep reference the dopant's carrier lies mostly on atoms of the surface. So that is no neutral dopant in the bulk, and each value depends on the reference's depth, through the two charges' attraction."]}, "run_times": ["r²SCAN+rVV10 relaxation in our DFT code, with the learned potential PET-MAD choosing the steps, 19 runs (188 atoms): 1,256 to 5,034 s each on 32 vCPUs (AMD EPYC, Intel Xeon).", "r²SCAN+rVV10 single point in our DFT code, with a search for lower electronic states, 19 runs (188 atoms): 240 to 1,010 s each on 32 vCPUs (AMD EPYC, Intel Xeon).", "rev-vdW-DF2 single point in our DFT code, with a search for lower electronic states, 4 runs (188 atoms): 432 to 676 s each on 32 vCPUs (Intel Xeon).", "RPBE single point in our DFT code, with a search for lower electronic states, 4 runs (188 atoms): 131 to 484 s each on 32 vCPUs (AMD EPYC, Intel Xeon).", "HSE06-D3(BJ) single point in our DFT code, with a search for lower electronic states, 4 runs (188 atoms): 48 to 53 s each on one H100."]}